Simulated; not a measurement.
{"formula": "NbSe5", "space_group": "Cmcm", "property": "Bader charges", "method": {"name": "r²SCAN+rVV10, with Bader's analysis of the density", "program": "our DFT code", "known_error": "In our tests on over 100 crystals, our DFT code's and VASP's mean charges of an element differed by 0.01 e in the median, and by about 0.3 e at most, in perchlorates, where our DFT code's match a calculation with all the electrons."}, "notes": ["Sites are numbered by element in the order of the structure's list, and are given only where an element's atoms differ by 0.05 e or more.", "A Bader charge is not an oxidation state: in a salt it's usually smaller, and in an alloy it also counts how the atoms share the space.", "Our own script averages the atoms' charges, and gives any maximum of the density on a bond between two like atoms of a non-metal or metalloid to those atoms.", "Electrons between the atoms, as in an electride, count as an atom's unless the density has a maximum there."], "values": {"mean_charges_e": {"Nb": 1.61, "Se": -0.32}, "charges_of_unlike_sites_e": {"Se1": -0.56, "Se2": -0.18, "Se3": -0.34}, "mean_basin_volumes_Å3": {"Nb": 12.9, "Se": 27.0}}, "structure": {"cell": {"a": 3.522, "b": 13.609, "c": 12.481}, "sites": [["Nb", "4c", 0, 0.1965, 0.25], ["Se", "4c", 0, 0.8393, 0.25], ["Se", "8f", 0, 0.2901, 0.063], ["Se", "8f", 0, 0.4255, 0.6572]], "relaxed_in": "r²SCAN+rVV10", "starting_structure": "a calculated one from the Alexandria database"}, "ground_state": {"method": "r²SCAN+rVV10", "program": "our DFT code", "energy_above_hull_meV_per_atom": 61, "magnetic_order": "none"}, "run_times": {"this_property": ["Our DFT code, r²SCAN+rVV10 single point with Bader charges (12 atoms, 324 k-points): 20 s on 16 vCPUs (AMD EPYC)."]}}